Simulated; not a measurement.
{"formula": "NaCu2CmF8", "space_group": "I422", "property": "band gap", "method": {"name": "HSE06, without phonons or spin–orbit coupling, but for the values that name the coupling", "program": "dft", "known_error": "We have no test on such magnets, and in our tests on four magnetic dioxides of actinides HSE06 missed the measured gap by 0.3 eV on average."}, "notes": ["The least direct gap is taken within one spin.", "Excitations within a partly filled d shell can absorb light far below this gap.", "That is with the moments along c, and is only an estimate, since a magnet's band edges may be other states in the two methods.", "Coordinates of k are in the reciprocal axes of the conventional cell.", "The remaining notes are on the crystal's structure and ground state.", "Nearly all the compounds of Cm from which the hull is built are copies of like elements' compounds, so a missing competing phase is likelier than usual.", "r²SCAN can choose the wrong magnetic order, or give one to a crystal that really has none."], "values": {"band_gap_eV": 4.59, "gap_type": "indirect", "valence_top_at": "Γ", "conduction_bottom_at": "zone-boundary point k = (0.5, 0.5, 0)", "least_direct_gap_eV": 4.64, "least_direct_gap_at": "zone-boundary point k = (0.5, 0.5, 0)", "band_gap_with_spin_orbit_eV": 3.99}, "structure": {"cell": {"a": 5.443, "c": 10.421}, "sites": [["Na", "2a", 0, 0, 0], ["Cu", "4d", 0, 0.5, 0.25], ["Cm", "2b", 0, 0, 0.5], ["F", "16k", 0.1723, 0.3189, 0.6237]], "relaxed_in": "r²SCAN", "starting_structure": "a calculated one, made by putting other elements into a structure from the Materials Project or the Crystallography Open Database, with its cell estimated from like compounds, by learned potentials and a fit to DFT's volumes"}, "ground_state": {"method": "r²SCAN", "program": "dft", "energy_above_hull_meV_per_atom": 0, "band_gap_eV": 1.81, "band_gap_with_spin_orbit_eV": 1.21, "magnetic_order": "ferrimagnetic"}, "notes_on_the_results": {"notes": ["Both edges belong to the majority spin.", "The gap with spin–orbit coupling is HSE06's, less the 0.60 eV that the coupling takes from the gap in r²SCAN on this structure."]}, "run_times": {"this_property": ["HSE06 single point with band energies (12 atoms, 75 k-points, bands at 4 k-points, spin-polarised): 97 s on 16 vCPUs (Intel Xeon)."]}}